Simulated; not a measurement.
{"formula": "CsK2RhCl6", "space_group": "Pmmn", "property": "orbital make-up of the electronic states", "method": {"name": "r²SCAN+rVV10, with Löwdin's projections of the states", "program": "our DFT code", "known_error": "In our tests on 61 crystals, our DFT code and VASP agreed within 0.05 eV on a centre and 1 point on a share nine times in ten, but another choice of orbitals often changes a share by 10 to 60% of itself, and typically moves a centre by 0.1 eV, or by 0.3 for an early metal's d and 0.7 for a metal's p."}, "notes": ["Our DFT code projects the states on free atoms' orbitals, made orthogonal by Löwdin's method, and our own script averages over energy, so counts and shares are approximate.", "A shell's centre is the mean energy of the middle 80% of its filled states, over all its element's atoms, and its marks are the means around their 10% and 90% points. Its count includes its share of the bonds, so a formally empty shell has one too.", "Energies are from the valence-band top, and states are counted down to −12 eV, or −17 for Cs 5p, K 3p and Cl 3p. A shell may have gaps between its marks, so its centre is a mean and needn't be a level. Weight in a distant band can pull a mark far out, and the centre too.", "The shares of the highest filled and the lowest empty state are means over any states that are degenerate with them. Those within 0.3 eV can differ, since a flatter band nearby can outweigh that state.", "The rest of the states lies in shells that aren't named, such as most elements' outer s, or in no orbital, as between the atoms. Most metals' empty p shells aren't projected on, so their neighbours' counts and shares take in part of that weight.", "The empty d shell of Cs isn't projected on, so the other atoms' shares take in part of that weight.", "These states are calculated without spin–orbit coupling, which would split Cs 5p.", "The remaining notes are on the crystal's structure and ground state.", "In our tests on compounds of Rh, Ir, Pd, Pt or Au with oxygen or a halogen, the gap in r²SCAN+rVV10 was typically 30 to 50% narrower than HSE06's, which may itself be too wide."], "structure": {"origin_choice": 2, "cell": {"a": 6.855, "b": 10.591, "c": 9.098}, "sites": [["Cs", "2a", 0.25, 0.25, 0.1586], ["K", "4e", 0.25, 0.0523, 0.6531], ["Rh", "2b", 0.25, 0.75, 0.333], ["Cl", "4e", 0.25, 0.5285, 0.3295], ["Cl", "4f", 0.5062, 0.25, 0.8478], ["Cl", "4f", 0.514, 0.25, 0.4784]], "relaxed_in": "r²SCAN+rVV10", "starting_structure": "a calculated one from the Alexandria database"}, "values": {"filled_shells": {"Cs 5p": {"electrons_per_atom": 6.0, "centre_eV": -7.49, "lower_mark_eV": -7.5, "upper_mark_eV": -7.1}, "K 3p": {"electrons_per_atom": 6.0, "centre_eV": -12.48, "lower_mark_eV": -12.5, "upper_mark_eV": -12.4}, "Rh 4d": {"electrons_per_atom": 7.6, "centre_eV": -1.91, "lower_mark_eV": -4.1, "upper_mark_eV": -0.1}, "Cl 3p": {"electrons_per_atom": 5.6, "centre_eV": -2.29, "lower_mark_eV": -4.0, "upper_mark_eV": -0.9}}, "shares_within_0.3_eV_of_the_valence_band_top_percent": {"Rh 4d": 63, "Cl 3p": 35, "the rest": 2}, "shares_within_0.3_eV_of_the_conduction_band_bottom_percent": {"Rh 4d": 52, "Cl 3p": 38, "the rest": 10}, "shares_of_the_highest_filled_state_percent": {"Rh 4d": 61, "Cl 3p": 38, "the rest": 1}, "shares_of_the_lowest_empty_state_percent": {"Rh 4d": 53, "Cl 3p": 34, "the rest": 13}}, "ground_state": {"method": "r²SCAN+rVV10", "program": "our DFT code", "energy_above_hull_meV_per_atom": 75, "magnetic_order": "none"}, "notes_on_the_results": {"notes": ["The highest energy at which Cs 5p holds most of the states is −7.45 eV, and the next band begins 2.80 eV above that. The highest energy at which K 3p holds most of the states is −12.40 eV, and the next band begins 4.80 eV above that."]}, "run_times": {"this_property": ["Our DFT code, r²SCAN+rVV10 single point with density of states (20 atoms, 36 k-points, 288-point k-mesh for the density of states): 97 s on 16 vCPUs (Intel Xeon)."]}}